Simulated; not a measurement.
{"formula": "AgAlGeSe4", "space_group": "I-4", "property": "spin–orbit splittings at the band edges", "method": {"name": "r²SCAN with spin–orbit coupling", "program": "dft", "known_error": "In our tests on 11 semiconductors with no atom heavier than tellurium, r²SCAN's split-off energies were typically 5% under the measured ones (in Carrier and Wei, arXiv:cond-mat/0403409), while its gaps are usually too narrow, and its spin splittings have had only one test against measurement (Sakano et al., arXiv:1205.3005)."}, "notes": ["The bands, and so the gap, were made self-consistent with spin–orbit coupling, with no atom moved.", "Coordinates of k are in the reciprocal axes of the conventional cell.", "The remaining notes are on the crystal's structure and ground state.", "r²SCAN+rVV10 puts Cu's and Ag's filled d levels too high, so such a compound's gap is typically 0.6 to 1.1 eV too narrow, and can close."], "structure": {"cell": {"a": 5.79, "c": 10.365}, "sites": [["Ag", "2a", 0, 0, 0], ["Al", "2c", 0, 0.5, 0.25], ["Ge", "2b", 0, 0, 0.5], ["Se", "8g", 0.223, 0.2377, 0.6389]], "relaxed_in": "r²SCAN+rVV10", "starting_structure": "a calculated one, made by putting other elements into a structure from the Materials Project or the Crystallography Open Database and relaxing it with the learned potential PET-OMat"}, "values": {"r²SCAN_gap_without_the_coupling_eV": 1.82, "r²SCAN_gap_with_the_coupling_eV": 1.81, "valence_top_at": "near k = (0.04, 0.65, 0.02)", "conduction_bottom_at": "zone-boundary point k = (0, 0, 1)", "valence_spin_splitting_meV": 29, "conduction_spin_splitting_meV": 0, "conduction_spin_splitting_coefficient_α_eV_Å": "under 0.05"}, "measured": ["Measured on AgAlGeSe4 (phase not stated): optical gap 2.02 eV (298 K)."], "ground_state": {"method": "r²SCAN+rVV10", "program": "dft", "energy_above_hull_meV_per_atom": 0, "magnetic_order": "none"}, "notes_on_the_results": {"notes": ["Without the coupling, neither edge is a threefold level that lies clear of the other bands, so no split-off energy is given.", "Spins at the valence edge: the band's two branches lie 29 meV apart. The edge is a valley away from the k-points at which time reversal makes them meet, so it has no linear coefficient. Of such points the band comes nearest to the edge at Γ, 20 meV lower, near which its branches part by 2αk, with α of 0.10 eV Å across [0 0 1] and next to nothing along it.", "Spins at the conduction edge: the band's two branches lie within 1 meV of each other. Near the zone-boundary point k = (0, 0, 1) they have no splitting that is linear in k, or one with a coefficient under 0.05 eV Å. The fit gives about 0.018, which is too small to be resolved here."]}, "run_times": {"this_property": ["r²SCAN single point, 2 runs (7 atoms): 7 s (4×4×4 k-mesh) and 15 s (245 k-points) on 4 vCPUs (AMD EPYC).", "r²SCAN single point with band energies, 2 runs (7 atoms, 4×4×4 k-mesh): 11 s (bands at 22 k-points) and 17 s (bands at 63 k-points) on 4 vCPUs (AMD EPYC).", "r²SCAN+SOC single point with band energies (7 atoms, 4×4×4 k-mesh, with a search for the band edges over many further k-points): 22 s on 16 vCPUs (AMD EPYC).", "Together these used 9.2 vCPU-minutes."]}}